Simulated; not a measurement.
{"formula": "Cu2ZnSiTe4", "space_group": "I-42m", "property": "point defect", "of": {"defect": "interstitial H"}, "method": {"name": "HSE06 supercell at one k-point, with the atoms relaxed from where r²SCAN+rVV10 left them after a search in PBEsol, and corrected for its size, with r²SCAN+rVV10's changes of energy in a larger supercell of 128 atoms", "program": "VASP 6.6.1, with our DFT code for the band gap and the permittivities, and pydefect 0.10.1 for the correction", "known_error": "Hydrogen's levels were 0.09 eV from measured ones on average in eight semiconductors; those tests had no larger supercell and no relaxation in the hybrid."}, "notes": ["Charges from +1 to −1 were calculated, in a supercell of 48 atoms whose images lie 11.1 Å apart. There, at one mean-value k-point, away from Γ, VASP relaxed 16 defect structures with PBEsol, and then, with r²SCAN+rVV10, the best at each charge that the defect held. A relaxation stops, often at its first step in the second functional, once it is predicted to gain under 4 meV more in the first or 8 meV in the second, and that gain is counted. One that runs out of steps may have up to 50 meV left. The size correction (after Kumagai and Oba) uses a static permittivity of 12.6 to 12.7 by axis.", "Only its likeliest places were calculated, so a lower one may have been missed. Only the nearest neighbours are listed, so longer bonds may be left out.", "The remaining notes are on the crystal's structure and ground state.", "r²SCAN+rVV10 puts Cu's and Ag's filled d levels too high, so such a compound's gap is typically 0.6 to 1.1 eV too narrow, and can close.", "With spin–orbit coupling a gap in r²SCAN+rVV10 is usually too narrow, so it needn't be nearer the real one than the gap without."], "values": {"host_band_gap_eV": 1.14, "stable_charges": [1, -1], "transition_levels": [{"charges": "+1/-1", "above_valence_band_eV": 0.35, "below_conduction_band_eV": 0.79}]}, "structure": {"cell": {"a": 5.947, "c": 11.842}, "sites": [["Cu", "4d", 0, 0.5, 0.25], ["Zn", "2a", 0, 0, 0], ["Si", "2b", 0, 0, 0.5], ["Te", "8i", 0.2422, 0.2422, 0.3703]], "relaxed_in": "r²SCAN+rVV10", "starting_structure": "a calculated one from the Materials Project"}, "ground_state": {"method": "r²SCAN+rVV10", "program": "our DFT code", "energy_above_hull_meV_per_atom": 11, "magnetic_order": "none"}, "notes_on_the_results": {"notes": ["VASP then relaxed the perfect cell and three of the defect's structures in HSE06, on the same lattice but without dispersion forces. The perfect cell's atoms moved by up to 0.03 Å, which gained 0.10 eV, and the defect's structures were given the same moves beforehand. The valence-band top is the perfect cell's highest level, moved by r²SCAN's step from its k-point to the true top. The gap of 1.14 eV is HSE06's by our DFT code on r²SCAN's structure, plus the 0.11 eV by which relaxing widened it at the cell's k-point. These values leave out spin–orbit coupling, which narrows the ground state's gap by 0.17 eV.", "With r²SCAN+rVV10, VASP also relaxed the states that are stable or nearly so in a larger supercell, of 128 atoms whose images lie 16.8 Å apart, and corrected them likewise. That changed their energies by −0.01 eV at +1, −0.11 eV at 0 and +0.05 eV at −1. HSE06 wasn't run in that cell, and its energies at those charges are given the same changes.", "As the Fermi level rises through the gap, the defect's charge goes from +1 to −1. (+1/−1) lies 0.35 eV above the valence-band top and 0.79 eV below the conduction-band bottom. It takes more than one electron at once (negative U), and there the charge 0 lies 0.31 eV higher by a hydrogen-like estimate.", "Counting from the valence-band top, the study from r²SCAN+rVV10's energies, in HSE06's gap of 1.03 eV on r²SCAN's structure, has (+1/−1) at 0.29 eV.", "At a charge of +1, it has 1 Te at 1.73 Å and 1 Cu at 1.76 Å. At a charge of −1, it has 1 Si at 1.50 Å, and one Si atom has moved 0.8 Å towards it.", "The defect's own relaxation in HSE06 gained 0.03 eV at +1, 0.04 eV at 0 and 0.01 eV at −1.", "From H₂ gas at 1000 K and 1 bar, whatever else that would form, H⁺ costs 1.58 eV with the Fermi level at the valence-band top."]}, "run_times": {"this_property": ["Our DFT code, r²SCAN single point, 2 runs (8 atoms): 11 s (200 k-points) and 14 s (75 k-points) on 4 vCPUs (Intel Xeon).", "Our DFT code, r²SCAN single point with band energies, 3 runs (8 atoms): from 9 s (5×5×5 k-mesh, bands at 4 k-points) to 24 s (147 k-points, bands at 70 k-points) on 4 vCPUs (Intel Xeon 6975P-C), summing to 44 s.", "Our DFT code, HSE06 single point with band energies (8 atoms, 75 k-points, bands at 3 k-points): 61 s on 16 vCPUs (AMD EPYC).", "Our DFT code, r²SCAN DFPT Γ-point phonons, permittivity and Born charges with their ground state (8 atoms, 200 k-points, further k-points of its own for the field's response): 5.5 min on 4 vCPUs (Intel Xeon Platinum 8488C).", "pydefect, finite-size charge corrections, 20 runs: 2 to 3 s each on 4 vCPUs, summing to 44 s.", "Its runs, timed or not, include those on the perfect crystal, and the semilocal search for the defect's structures."]}}